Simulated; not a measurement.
{"formula": "CsRb2NpCl8", "space_group": "P2/m", "property": "magnetic ground state among collinear orders", "method": {"name": "r²SCAN+rVV10", "program": "dft", "known_error": "On compounds of Ce, Yb and the actinides in our tests, it told rightly whether a magnet has a net moment or is an antiferromagnet in 29 of 41, and gave moments to 30 of 43 that have no magnetic order."}, "notes": ["The moments are spins alone, and a site's is that within a sphere whose radius is about 0.4 of its atom's shortest bond.", "A label such as Cl1 counts that element's sites, in the structure's order.", "The values with spin–orbit coupling rest on a further run, with no atom moved and the spins started along c. All the others leave it out. A small change in an actinide's spin doesn't show that the coupling matters little.", "The polarisation is averaged over about 0.1 eV.", "A partly filled 5f shell has several states in r²SCAN, and a calculation can end in one that is up to 0.1 eV per atom above the lowest, with another gap and another ranking of the magnetic orders.", "The moments on neptunium are the spins alone, without the orbital moment, which opposes the spin and is usually as large or larger. The real moments on neptunium, and their order, may be quite different, or they may vanish.", "r²SCAN+rVV10 can give a metal moments that are too large, or that the real one lacks, and can choose the wrong order."], "caution": "Some of these results are doubtful; see the notes after them.", "values": {"magnetic_order": "ferromagnetic", "kind_of_order_is_decided_in_this_method": true, "net_moment_μB_per_formula_unit": 3.42, "magnetisation_T": 0.094, "site_moments_μB": {"Np": 2.65, "Cl1": 0.33, "Cl3": -0.03}, "spin_polarisation_at_fermi_level_percent": 65, "with_spin_orbit": {"sizes_of_spin_moments_μB": {"Np": 2.46, "Cl": 0.02}, "net_spin_moment_μB_per_formula_unit": 2.53}, "without_it_on_the_same_k_points": {"sizes_of_spin_moments_μB": {"Np": 2.65, "Cl": {"from": 0.02, "to": 0.33}}, "net_spin_moment_μB_per_formula_unit": 3.42}, "list_of_orders": [{"order": "parallel spins", "energy_meV_per_magnetic_atom": 0}, {"order": "spins opposed in all of the Np–Np pairs at 6.29 Å, all at 6.70 Å and all at 10.20 Å", "energy_meV_per_magnetic_atom": 0.3}, {"order": "spins opposed in all of the Np–Np pairs at 6.29 Å, all at 6.70 Å and half at 10.20 Å", "energy_meV_per_magnetic_atom": 7.3}, {"order": "spins opposed in all of the Np–Np pairs at 6.29 Å, all at 6.70 Å and none at 10.20 Å", "energy_meV_per_magnetic_atom": 7.5}]}, "structure": {"cell": {"a": 6.29, "b": 10.202, "c": 6.701, "beta": 98.05}, "sites": [["Cs", "1a", 0, 0, 0], ["Rb", "2l", 0.5, 0.2561, 0.5], ["Np", "1b", 0, 0.5, 0], ["Cl", "2m", 0.4777, 0, 0.7762], ["Cl", "2n", 0.3759, 0.5, 0.2091], ["Cl", "4o", 0.0977, 0.3132, 0.7671]], "relaxed_in": "r²SCAN+rVV10", "starting_structure": "a calculated one from the Alexandria database"}, "ground_state": {"method": "r²SCAN+rVV10", "program": "dft", "energy_above_hull_meV_per_atom": 114}, "notes_on_the_results": {"notes": ["By their coarse meshes of k-points, the list's energies can be several meV off.", "This is the lowest state found from 14 collinear starts. The list's distances and energies, per Np, are from rougher runs with fewer k-points, on the structure relaxed from parallel spins. With the full k-points, and relaxed only where that promised a gain, the best other state lies 7.6 meV per Np higher. The list leaves out further states, from +45 up.", "The ground state's Fermi level lies about 0.6 eV below a gap of about 1.0 eV, with 1 hole between them for every 12 atoms. The majority spin has a gap of 1.53 eV, with the Fermi level within 0.05 eV of its lower edge. r²SCAN puts the filled 5f levels of neptunium too high and the empty ones too low, which can close a gap, and then makes its magnetic order and spin polarisation unreliable. Such salts are usually insulators, so the real crystal may well have a gap.", "Spin–orbit coupling takes the ground state's density of states at the Fermi level from 0.47 to 0.59 per eV per atom."]}}